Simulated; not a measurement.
{"formula": "GdC2", "space_group": "I4/mmm", "property": "relaxed structure and ground state", "method": {"name": "B3LYP", "program": "dft", "in_general": "The crystal is relaxed with density functional theory in a plane-wave PAW code, using B3LYP, a hybrid functional that was fitted to molecules, with a fifth of exact exchange, with spin. DFT starts from a learned potential's guess (PET-MAD or PET-OMat) where that lies near the starting structure, and from the starting structure too where the guess goes far. A few collinear magnetic orders are tried wherever a moment survives, and the relaxation keeps the starting symmetry unless such an order lowers it. All this is at 0 K, for perfectly ordered crystals, without zero-point energy, spin–orbit coupling, a Hubbard U or long-range dispersion forces. Here r²SCAN relaxes each crystal first and searches its magnetic orders. B3LYP then relaxes it again on a coarser k-mesh, and its energy is corrected to the usual mesh by the change that r²SCAN shows between the two. In HSE06, where we tested it, that leaves an error of about 2 meV per atom in an insulator, and up to 20 in a metal. Where both functionals give a crystal no moments and a gap of over 0.15 eV, and r²SCAN shows that the coarser mesh displaces its structure, that is corrected in the same way."}, "notes": ["B3LYP began from r²SCAN's result, and ran on a coarser k-mesh. Its energy is corrected to the usual mesh by the change that r²SCAN shows between the two, which in a metal leaves it uncertain by 5 to 20 meV per atom."], "structure": {"cell": {"a": 3.788, "c": 6.286}, "sites": [["Gd", "2a", 0, 0, 0], ["C", "4e", 0, 0, 0.3981]], "relaxed_in": "B3LYP", "starting_structure": "a calculated one from the Materials Project", "before_relaxation": {"space_group": "I4/mmm", "cell": {"a": 3.723, "c": 6.265}, "sites": [["Gd", "2a", 0, 0, 0], ["C", "4e", 0, 0, 0.3968]]}}, "values": {"volume_Å3_per_atom": 15.03, "density_g_per_cm3": 6.68, "formation_energy_eV_per_atom": -0.287, "band_gap_eV": 0.0, "magnetic_order": "antiferromagnetic", "net_spin_moment_μB_per_formula_unit": 0.0, "largest_atomic_spin_moment_μB": 6.96}, "notes_on_the_results": {"notes": ["Relaxed GdC₂: space group I4/mmm, 3 atoms in the primitive cell, 15.03 Å³ per atom, 6.68 g/cm³", "Neighbours: Gd has 10 C (2 at 2.50 and 8 at 2.75 Å) and 4 Gd at 3.79 Å. C has 1 C at 1.28 Å and 5 Gd (1 at 2.50 and 4 at 2.75 Å).", "Formation energy: −0.287 eV per atom, from ferromagnetic hcp Gd (space group P6_3/mmc) and graphite (space group P6_3/mmc).", "Magnetism: undecided, since B3LYP can't rank its best parallel and opposed orders. The results here are for the one that is antiferromagnetic, with no net moment. Spins are parallel out to 3.79 Å, and opposed in all of the Gd–Gd pairs at 4.13 Å and in none at 5.36 Å. The spins form alternating (001) layers, 3.1 Å apart. The moments within atomic spheres, whose radii are about 0.4 of each atom's shortest bond and so grow with it, are Gd ±6.96 μB. r²SCAN searched the magnetic orders from seven collinear starts, and its best with opposed spins was then relaxed in B3LYP, as were parallel spins. In B3LYP it lies 18.8 meV per Gd below them, give or take 60 on these k-meshes, which is too little to rank them. The order that can't be ranked against this one has a net moment. In r²SCAN itself, the best order with opposed spins lies 20 meV per Gd below parallel spins.", "r²SCAN had relaxed the crystal to 14.48 Å³ per atom.", "Band gap (B3LYP): none, so it is a metal."]}, "run_times": {"this_calculation": ["r²SCAN single point, 14 runs (spin-polarised): from 5 s (3 atoms, 200 k-points) to 24 s (12 atoms, 216 k-points, light settings) on 4 vCPUs, summing to 2.6 min.", "r²SCAN single point (6 atoms, 2,744 k-points, spin-polarised): 8 s on 16 vCPUs (AMD EPYC).", "r²SCAN relaxation, 3 runs (spin-polarised): from 7 s (3 atoms, 800 k-points, 5 steps) to 33 s (3 atoms, 5,488 k-points, 5 steps) on 4 vCPUs, summing to 51 s.", "B3LYP single point, 4 runs (spin-polarised): from 60 s to 1.9 min (both of those: 3 atoms, 864 k-points) on 16 vCPUs (AMD EPYC), summing to 6.0 min.", "PBEsol+U single point, 4 runs (spin-polarised): from 3 s (6 atoms, 32 k-points) to 3 s (3 atoms, 75 k-points) on 4 vCPUs (AMD EPYC), summing to 12 s.", "PBEsol+U search for the lowest filling of the orbitals, 2 runs (spin-polarised, light settings): 1 s (3 atoms, 75 k-points) and 2 s (6 atoms, 32 k-points) on 4 vCPUs (AMD EPYC).", "B3LYP relaxation, 2 runs (spin-polarised, 6 steps): 4.8 min (3 atoms, 864 k-points) and 9.4 min (6 atoms, 432 k-points) on 16 vCPUs.", "Together these used 5.7 vCPU-hours."]}}